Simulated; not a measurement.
{"formula": "Ag6TaF12", "space_group": "R-3", "property": "band gap", "method": {"name": "HSE06, without phonons or spin–orbit coupling", "program": "dft", "known_error": "In our tests HSE06 and r²SCAN disagreed on which magnets are half-metals, as on Co₂MnSi and Co₂FeSi, and we have no test of one spin's gap against measurement."}, "notes": ["HSE06 exaggerates a metal's splitting of the spins, and can make a half-metal of one that really has no such gap, or no moments.", "The calculation keeps the crystal's symmetry, so it could miss a gap that needs orbitals or charges to order, or atoms to pair.", "The remaining notes are on the crystal's structure and ground state.", "Without a U, r²SCAN can turn an insulating oxide or halide with moments into a metal.", "r²SCAN can give a metal moments that are too large, or that the real one lacks, and can choose the wrong order."], "caution": "The crystal's structure or ground state is in some doubt; see the notes after the results.", "structure": {"cell": {"a": 10.246, "c": 9.966}, "sites": [["Ag", "18f", 0.0296, 0.2393, 0.6376], ["Ta", "3a", 0, 0, 0], ["F", "18f", 0.0145, 0.2306, 0.3935], ["F", "18f", 0.0586, 0.1733, 0.8902]], "relaxed_in": "r²SCAN", "starting_structure": "a calculated one from the Alexandria database"}, "values": {"band_gap_eV": 0.0, "gap_of_one_spin_eV": 3.27, "sizes_of_the_largest_moments_within_atomic_spheres_μB": {"Ag": 0.11}}, "ground_state": {"method": "r²SCAN", "program": "dft", "energy_above_hull_meV_per_atom": 52, "band_gap_eV": 0.0, "band_gap_with_spin_orbit_eV": 0.0, "magnetic_order": "ferromagnetic", "kind_of_order_is_decided_in_this_method": false}, "notes_on_the_results": {"notes": ["It is a half-metal in HSE06: the majority spin has a gap of 3.27 eV, with the Fermi level about 0.5 eV above the gap's lower edge.", "In r²SCAN it is a half-metal too.", "The remaining notes are on the crystal's structure and ground state.", "The magnetic order is undecided, since a rougher run with opposed spins, which are slight within the atomic spheres, ended near or below parallel spins and wasn't followed up.", "The ground state's Fermi level lies about 0.2 eV below a gap of about 1.5 eV, with 1 hole between them for every 19 atoms."]}, "run_times": {"this_property": ["HSE06 single point with band energies (19 atoms, 54 k-points, bands at 5 k-points, spin-polarised): 5.5 min on 16 vCPUs (AMD EPYC).", "PBEsol+U single point (19 atoms, 3×3×3 k-mesh, spin-polarised): 11 s on 4 vCPUs (AMD EPYC).", "HSE06 single point (19 atoms, 54 k-points, spin-polarised): 3.0 min on 16 vCPUs (AMD EPYC).", "Together these used 2.3 vCPU-hours."]}}